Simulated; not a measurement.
{"formula": "AmOI", "space_group": "P4/nmm", "property": "electric field gradients and quadrupole couplings", "method": {"name": "r²SCAN+rVV10", "program": "dft", "known_error": "In our tests on 74 crystals, none a known magnet or with a U, 83 quadrupole couplings lay typically 10% from the measured ones, but small ones can be far off, and in four salts with nearly degenerate d orbitals Fe's Mössbauer splittings were mostly 1.6 to 3 times too large."}, "notes": ["The gradients are for atoms at rest. Vzz is the tensor's principal value of largest size. A coupling is the size of eQVzz/h, for the isotope's tabulated quadrupole moment Q (Stone, IAEA, INDC(NDS)-0833, 2021).", "Spin–orbit coupling is left out, which can move the gradients at and beside Am and I. In our tests it moved some heavy elements' by next to nothing, and Bi's in Bi₂Se₃ by over half.", "The gradients are those of the magnetic state, whose order, uneven filling of the orbitals or slight distortion can give a site a gradient or an asymmetry that the structure's symmetry forbids. Where it makes a site's atoms differ, the largest is given. An NQR line leaves out the hyperfine field of that order, which would split it.", "The remaining notes are on the crystal's structure and ground state.", "Nearly all the compounds of Am from which the hull is built are copies of like elements' compounds, so a missing competing phase is likelier than usual.", "A partly filled 5f shell has several states in r²SCAN, and a calculation can end in one that is up to 0.1 eV per atom above the lowest, with another gap and another ranking of the magnetic orders. In our tests against measurement, r²SCAN bound trivalent americium too weakly, by about 0.8 eV for each Am atom, and tetravalent by 0.4. So it can make americium divalent where it really isn't.", "The ground state's moments on americium are the spins alone, without the orbital moments that spin–orbit coupling brings. In trivalent americium, the usual kind, the orbital moment cancels the spin, so americium may really have no moment.", "r²SCAN+rVV10 can give a metal moments that are too large, or that the real one lacks, and can choose the wrong order."], "caution": "Some of these results are doubtful; see the notes after them.", "values": {"sites": {"Am": {"Vzz_1e21_V_per_m2": null}, "O": {"Vzz_1e21_V_per_m2": -1.17, "asymmetry": 0.0, "isotope": "17O", "quadrupole_coupling_size_MHz": 0.722, "highest_NQR_line_MHz": 0.217}, "I": {"Vzz_1e21_V_per_m2": -4.8, "asymmetry": 0.0, "Vzz_axis": "along c", "isotope": "127I", "quadrupole_coupling_size_MHz": 79.9, "highest_NQR_line_MHz": 24.0}}}, "structure": {"origin_choice": 2, "cell": {"a": 3.998, "c": 9.257}, "sites": [["Am", "2c", 0.25, 0.25, 0.1282], ["O", "2a", 0.75, 0.25, 0], ["I", "2c", 0.25, 0.25, 0.6696]], "relaxed_in": "r²SCAN+rVV10", "starting_structure": "a guess, made by putting other elements into another crystal's structure, with its cell estimated from like compounds, by learned potentials and a fit to DFT's volumes"}, "ground_state": {"method": "r²SCAN+rVV10", "program": "dft", "energy_above_hull_meV_per_atom": 0, "magnetic_order": "ferromagnetic", "kind_of_order_is_decided_in_this_method": false}, "notes_on_the_results": {"notes": ["In 10²¹ V/m², Vzz comes out as +26.8 (asymmetry 0.00) at Am. That isn't given as a value, since the f shell may be partly filled, and this calculation can't be relied on for which of its orbitals are filled.", "By Löwdin's projections, I's p orbital along the axis of Vzz holds 1.77 electrons, and the two across it 1.72 each on average. These counts move charge from anions to cations, so they compare only between sites with like neighbours, and to about 0.03 electron. In our tests an imbalance of under 0.2 electron followed the gradient poorly.", "At O, a coarser mesh of k-points may change the gradient by up to a quarter, or by 0.04 × 10²¹ V/m² where it is small.", "The remaining notes are on the crystal's structure and ground state.", "The magnetic order is undecided, since the lowest states are too close to rank with confidence.", "r²SCAN puts the filled 5f levels of americium too high and the empty ones too low, which can close a gap, and then makes its magnetic order unreliable. Such salts are usually insulators, so the real crystal may well have a gap.", "Spin–orbit coupling takes the ground state's density of states at the Fermi level from 0.30 to 0.98 per eV per atom. So large a change may come from a sharp peak, and is then unreliable."]}, "run_times": {"this_property": ["r²SCAN+rVV10 single point with electric field gradients, 2 runs (6 atoms, spin-polarised): 57 s (1,210 k-points) and 75 s (2,700 k-points) on 16 vCPUs (Intel Xeon).", "r²SCAN+rVV10 single point (6 atoms, 648 k-points, spin-polarised): 2.1 min on 4 vCPUs (Intel Xeon).", "Together these used 43 vCPU-minutes."]}}